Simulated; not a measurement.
{"formula": "Ba2PdPt3In4", "space_group": "P-4m2", "property": "Bader charges", "method": {"name": "r²SCAN, with Bader's analysis of the density", "program": "our DFT code", "known_error": "In our tests on over 100 crystals, our DFT code's and VASP's mean charges of an element differed by 0.01 e in the median, and by about 0.3 e at most, in perchlorates, where our DFT code's match a calculation with all the electrons."}, "notes": ["Sites are numbered by element in the order of the structure's list, and are given only where an element's atoms differ by 0.05 e or more.", "A Bader charge is not an oxidation state: in a salt it's usually smaller, and in an alloy it also counts how the atoms share the space.", "Our own script averages the atoms' charges, and gives any maximum of the density on a bond between two like atoms of a non-metal or metalloid to those atoms.", "Electrons between the atoms, as in an electride, count as an atom's unless the density has a maximum there.", "The values leave out spin–orbit coupling."], "values": {"mean_charges_e": {"Ba": 1.32, "Pd": -0.7, "Pt": -1.29, "In": 0.48}, "charges_of_unlike_sites_e": {"Pt1": -1.13, "Pt2": -1.36}, "mean_basin_volumes_Å3": {"Ba": 26.2, "Pd": 23.2, "Pt": 29.0, "In": 20.8}}, "structure": {"cell": {"a": 4.808, "c": 10.624}, "sites": [["Ba", "2g", 0, 0.5, 0.2381], ["Pd", "1a", 0, 0, 0], ["Pt", "1b", 0.5, 0.5, 0], ["Pt", "2g", 0, 0.5, 0.6268], ["In", "1c", 0.5, 0.5, 0.5], ["In", "1d", 0, 0, 0.5], ["In", "2g", 0, 0.5, 0.8822]], "relaxed_in": "r²SCAN", "starting_structure": "a calculated one from the Alexandria database"}, "ground_state": {"method": "r²SCAN", "program": "our DFT code", "energy_above_hull_meV_per_atom": 0, "magnetic_order": "none"}, "run_times": {"this_property": ["Our DFT code, r²SCAN single point with Bader charges (10 atoms, 384 k-points): 37 s on 4 vCPUs (AMD EPYC)."]}}